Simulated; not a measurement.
{"formula": "SrMnSn", "space_group": "P4/nmm", "property": "Bader charges", "method": {"name": "r²SCAN, with Bader's analysis of the density", "program": "our DFT code", "known_error": "In our tests on over 100 crystals, our DFT code's and VASP's mean charges of an element differed by 0.01 e in the median, and by about 0.3 e at most, in perchlorates, where our DFT code's match a calculation with all the electrons."}, "notes": ["A Bader charge is not an oxidation state: in a salt it's usually smaller, and in an alloy it also counts how the atoms share the space.", "Our own script averages the atoms' charges, and gives any maximum of the density on a bond between two like atoms of a non-metal or metalloid to those atoms.", "The values leave out spin–orbit coupling.", "The remaining notes are on the crystal's structure and ground state.", "The ground state's two gaps alone don't show whether spin–orbit coupling has inverted the bands.", "r²SCAN can choose the wrong magnetic order, or give one to a crystal that really has none."], "caution": "The crystal's structure or ground state is in some doubt; see the notes after the results.", "structure": {"origin_choice": 2, "cell": {"a": 4.675, "c": 7.704}, "sites": [["Sr", "2c", 0.25, 0.25, 0.3255], ["Mn", "2a", 0.75, 0.25, 0], ["Sn", "2c", 0.25, 0.25, 0.7891]], "relaxed_in": "r²SCAN", "starting_structure": "a measured one from the Crystallography Open Database"}, "values": {"mean_charges_e": {"Sr": 1.34, "Mn": 0.34, "Sn": -1.68}, "mean_basin_volumes_Å3": {"Sr": 21.9, "Mn": 18.2, "Sn": 44.1}}, "ground_state": {"method": "r²SCAN", "program": "our DFT code", "energy_above_hull_meV_per_atom": 0, "magnetic_order": "antiferromagnetic"}, "notes_on_the_results": {"notes": ["The remaining notes are on the crystal's structure and ground state.", "Calculated moments can open a gap as narrow as this crystal's in one that is really a metal, as r²SCAN's do in TaSe₂, though a real gap may also be wider."]}, "run_times": {"this_property": ["Our DFT code, r²SCAN single point with Bader charges (12 atoms, 128 k-points, spin-polarised): 33 s on 4 vCPUs (AMD EPYC)."]}}